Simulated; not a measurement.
{"property": "adsorption energy", "adsorbate": "H2Se", "adsorbate_name": "hydrogen selenide", "adsorbate_formula": "H2Se", "surface": "bare α-Al₂O₃(0001)", "series": ["Adsorption of the hydrides of Ge, As, Se and Br on bare α-Al₂O₃(0001), changing the element", "Adsorption of the hydrides of group 16 on bare α-Al₂O₃(0001), changing the element", "Adsorption of H2Se on bare oxides, changing the oxide", "Adsorption of H2Se on α-Al₂O₃(0001), changing how the surface is ended"], "definition": "The energy of the slab with one adsorbate, less those of the relaxed clean slab and the free adsorbate, so that a negative one means binding. It has no zero-point, thermal or spin–orbit term.", "method": "Plane-wave PAW DFT, with a dipole correction and Gaussian smearing of 0.01 eV, extrapolated to none. r²SCAN+rVV10 relaxed the slabs at a cutoff of 570 eV with the Γ point. rev-vdW-DF2, RPBE-D3, HSE06-D3 and ωB97M-V are self-consistent single points on those structures, at 510 eV (570 for ωB97M-V). D3 is the dftd3 library's, with zero damping for RPBE and Becke–Johnson damping for HSE06. The free adsorbate is in a box, at Γ. The DFT code's cutoffs are the middle of a smooth edge, and its single points have its search for lower electronic states. The slab's runs have no spin, and that with the adsorbate was tested for a magnetic state.", "slab": "The slab was cut from the bulk crystal, with 4 Al–O₃–Al layers, of which the lowest is held. Its back is bare and relaxed. Its cell has 56 Al and 84 O, and one adsorbate on one side, which is 0.73 per nm².", "search": "The learned potential PET-MAD with D3 proposed poses from 80 starts and 24 further moves, and a second search proposed other sites for a product. DFT took a few steps in 11 trials, and went on to relax 5. The search was for the whole molecule, and didn't look for its reactions, whose products may lie much lower. Starts were put in contact, so a barrier may lie between the gas and a structure here.", "known_errors": "Against 25 measured energies of small molecules on bare MgO, TiO₂ and ZnO, r²SCAN+rVV10 passed our check. It missed them by 0.12 eV on average (20% of their mean), always binding too strongly, and changes between like cases by 0.08 eV (23%). The other methods' errors in the energies were 9% in rev-vdW-DF2, 17% in RPBE-D3, 24% in HSE06-D3 and 19% in ωB97M-V. None of those adsorbates had Se, so this case counts as unchecked. In 76 adsorptions of molecules on silicon and, less often, its oxide and nitride, mostly weak ones, the mean differences from our values corrected to CCSD(T) were 8% (0.05 eV) for r²SCAN+rVV10, 10% for rev-vdW-DF2, 12% for ωB97M-V, 15% for RPBE-D3 and 17% for HSE06-D3. In 70 random cases, two searches that were at least as thorough as this one differed by over 0.05 eV in five (by up to 1.2 eV, or about 50%), and in a sixth only one of them found a minimum with the molecule whole. So a lower structure is missed in a few per cent or more. In 25 cases, 1.3 to 2 times the area moved the energy by 0.02 eV on average (1%), and 0.19 at most. In 27 cases on nine crystalline faces, a slab half as thick again moved it by 0.01 eV on average (1%) and 0.08 at most, but on rutile TiO₂(110) the thickness moved it by up to 0.3 eV (12%).", "adsorption_energy_eV": {"r²SCAN+rVV10": -0.96, "rev-vdW-DF2": -0.89, "RPBE-D3": -0.92, "HSE06-D3": -1.07, "ωB97M-V": -0.87}, "agreement": "The 5 functionals agree on the sign. They span 0.20 eV, or 21% of r²SCAN+rVV10's value.", "lower_product_from_another_start": {"about": "So in r²SCAN+rVV10 the whole adsorbate is at best metastable. The barrier to this wasn't calculated and may be high, and other products may lie lower.", "binding": "It is split into HSe (bonded to the surface's Al) and H (bonded to the surface's O). Within the adsorbate 1 Se–H bond opened.", "energy_from_the_same_zero_eV": {"r²SCAN+rVV10": -1.68, "rev-vdW-DF2": -1.54, "RPBE-D3": -1.65, "HSE06-D3": -1.8, "ωB97M-V": -1.65}}, "log10_of_the_desorption_rate_per_s": {"about": "Only an estimate, which takes the binding energy for the barrier. Its prefactor of 1e15 per second is assumed, and could be off by two or three powers of ten. Each 0.1 eV of error in the energy is about another, and r²SCAN+rVV10 mostly binds too strongly, so the true rate is probably higher, and may lie outside the range. A reaction may come first.", "150 °C": {"r²SCAN+rVV10": 4, "range_over_the_functionals": [2, 5]}, "300 °C": {"r²SCAN+rVV10": 7, "range_over_the_functionals": [6, 7]}}, "in_r²SCAN+rVV10": {"geometry": {"about": "A bond here is a distance within 0.4 Å of the sum of two covalent radii, or 0.3 Å with H.", "binding": "Its Se is bonded to 1 Al of the surface.", "bonds_to_the_surface": {"adsorbate Se (which had bonds to 2 H) to surface Al (which had bonds to 3 O)": {"ang": [2.56], "bond_index_ICOBI": [0.5]}}, "height_of_its_lowest_Se_over_the_outermost_Al_and_O_ang": 2.72, "its_most_changed_bonds_free_and_adsorbed_ang": {"Se–H": [[1.463, 1.503], [1.463, 1.468]]}, "angles_free_and_adsorbed_deg": {"at its bonded Se": [[90.7], [92.1]]}, "largest_move_in_the_slab_but_for_H_ang": {"Al": 0.29}, "shortest_distance_to_its_periodic_images_ang": 11.12}, "parts_of_the_energy_eV": {"straining_the_slab": 0.29, "straining_the_adsorbate": 0.02, "joining_the_two_in_those_shapes": -1.27}, "rVV10's_term_within_the_whole_eV": -0.17, "bader_charges_e": {"net_on_the_adsorbate's_atoms": 0.01, "at_its_closest_bonds_before_and_after": {"adsorbate Se (which had bonds to 2 H)": [0.15, -0.04], "surface Al (which had bonds to 3 O)": [2.55, 2.54]}}, "dipole_of_the_free_adsorbate_debye": 0.66, "shift_of_the_vacuum_level_on_adsorption_eV": -0.28, "vibrations": {"about": "Harmonic and unscaled. The slab is fixed but for atoms bonded to the adsorbate (unless 6.5 or more times as heavy as their partner), so some modes are partly the slab's. The zero-point change is with all of it fixed. The adsorbed list has only modes with over 12% of their kinetic energy on the adsorbate, so it may lack the Al–Se stretching against the surface, in which mostly the slab's lighter atom moves. Modes against the surface are rough, and those under 100 cm⁻¹ aren't listed.", "free_per_cm": [2440, 2426, 1061], "adsorbed_per_cm": [2408, 2039, 1052, 677, 590, 456, 298, 121], "change_of_zero_point_energy_on_adsorption_eV": 0.07}, "structure": {"about": "In Å, from the slab's nearest atom, with z along the outward normal.", "cell_ang": [[12.576, 0.0, 0.0], [-6.288, 10.891, 0.0], [0.0, 0.0, 24.0]], "adsorbate": ["Se -0.23 2.01 2.71", "H -0.09 0.88 1.74", "H -1.64 1.67 2.98"], "nearest_atoms_of_the_slab": ["O 0.00 0.00 0.00", "Al -0.61 2.99 0.38", "O 0.94 2.42 -0.09", "O -1.90 1.95 -0.09", "Al -1.51 0.43 -0.92", "Al 0.28 -1.68 -0.03", "Al 1.18 0.95 -1.21", "O 2.57 0.38 -0.04", "O -2.62 -0.70 -0.04", "O -0.88 4.62 -0.04"]}}, "orbital_levels_from_the_vacuum_eV": {"about": "A thin slab's edges differ from a thick crystal's, and may be those of either face. An empty level within 1.2 eV of the vacuum is left out.", "r²SCAN+rVV10": {"clean_slab_over_the_whole_zone": {"highest_filled": -6.63, "lowest_empty": -1.29}, "free_adsorbate": {"highest_filled": -6.19}, "with_the_adsorbate_on_the_mesh": {"highest_filled": -6.32, "shares_of_those_on_the_adsorbate": [0.03]}}, "HSE06": {"clean_slab_over_the_whole_zone": {"highest_filled": -7.37}, "free_adsorbate": {"highest_filled": -6.74}, "with_the_adsorbate_on_the_mesh": {"highest_filled": -7.06, "shares_of_those_on_the_adsorbate": [0.04]}}}, "runs_below": "They are those on the slab with its adsorbate, and any that ran out of memory. The references' had like inputs, and are left out with their warnings. The first steps were stopped after six on purpose, which the DFT code can call a failure.", "run_times": ["search for poses with the learned potential PET-MAD-S 1.6.0 and D3 (143 atoms): 686 s on 16 vCPUs (Intel Xeon).", "r²SCAN+rVV10 first steps from several poses in the DFT code, 4 runs (143 atoms): 51 to 294 s each on 8 vCPUs (AMD EPYC).", "r²SCAN+rVV10 relaxation, 5 runs (143 atoms): 59 to 109 s each on 8 vCPUs (AMD EPYC).", "relaxations with a learned potential, and not DFT (143 atoms): 21 s on one shared H100.", "r²SCAN+rVV10 forces at displaced structures, for vibrations, in the DFT code (143 atoms): 476 s on 8 vCPUs (AMD EPYC).", "r²SCAN+rVV10 single point, 2 runs (143 atoms): 79 to 145 s each on 8 vCPUs (AMD EPYC).", "rev-vdW-DF2 and RPBE single points, 2 runs (143 atoms): 28 to 44 s each on 8 vCPUs (AMD EPYC).", "HSE06 single point, 2 runs (143 atoms): 12 s each on one H200.", "ωB97M-V single point, 2 runs (143 atoms): 17 s each on one H200."]}